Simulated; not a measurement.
{"formula": "Ag2Ga2TeSe3", "space_group": "C2", "property": "second-order optical susceptibility", "method": {"name": "r²SCAN perturbation theory to third order, for the electrons at low frequency with the ions held, on the structure from r²SCAN+rVV10", "program": "The DFT code, with our own scripts for the figures over directions", "known_error": "In our tests on CdTe, ZnGeP₂, GaAs and ZnO, whose gaps in r²SCAN are under 1.5 eV, the largest entries were 1.2, 1.2, 1.35 and 3.2 times those measured with infrared light (ZnO's by Zu et al., arXiv:2304.14532), and a smaller entry was far rougher."}, "notes": ["The response has local fields but no excitons, and keeps r²SCAN's own gap, which is about 0.8 eV on its k-mesh, though a mesh can miss the band edges.", "d is half of χ⁽²⁾, in Voigt's notation with x along a, y along b and z normal to both. Symmetry, and Kleinman's at low frequency, gives the entries that aren't listed, and all change sign in the inverted crystal.", "A powder's d is Kurtz and Perry's root mean square over orientations, which ignores phase matching. The largest d is a size, without its sign.", "The values leave out spin–orbit coupling.", "The remaining notes are on the crystal's structure and ground state.", "r²SCAN+rVV10 puts Cu's and Ag's filled d levels too high, so such a compound's gap is typically 0.6 to 1.1 eV too narrow, and can close."], "values": {"powder_d_pm_per_V": 57.8, "largest_d_with_pump_and_harmonic_polarised_alike_pm_per_V": 94.7, "light_polarised_for_that_d": "at θ = 42° from z and φ = 63° from x", "d_pm_per_V": {"d23": 60.1, "d14": 45.5, "d16": -33.4, "d22": 19.2}, "refractive_indices_for_light_polarised": {"at θ = 81° from z and φ = 180° from x": 2.86, "along b": 2.881, "at θ = 9° from z and φ = 0° from x": 2.903}, "miller_ratio_pm_per_V": 0.148}, "structure": {"cell": {"a": 12.629, "b": 6.01, "c": 6.144, "beta": 117.71}, "sites": [["Ag", "4c", 0.1343, 0, 0.8754], ["Ga", "4c", 0.1276, 0.4748, 0.3867], ["Te", "2a", 0, 0.7146, 0], ["Se", "2b", 0, 0.2561, 0.5], ["Se", "4c", 0.251, 0.2306, 0.286]], "relaxed_in": "r²SCAN+rVV10", "starting_structure": "a calculated one from the Materials Project"}, "ground_state": {"method": "r²SCAN+rVV10", "program": "dft", "energy_above_hull_meV_per_atom": 12, "magnetic_order": "none"}, "notes_on_the_results": {"notes": ["Miller's ratio is the powder's d over the cube of the mean linear susceptibility. The run bounds its own numerical error at 0.32 pm/V in an entry of d."]}, "run_times": {"this_property": ["r²SCAN DFPT Raman tensors and χ⁽²⁾ with their ground state (8 atoms, 4×4×4 k-mesh, 7×7×7 k-mesh for the density and further k-points of its own for the field's response): 12 min on 16 vCPUs (AMD EPYC)."]}}